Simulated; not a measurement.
{"material": "amorphous Si₇₀Al₃₀ oxynitride with 63% N", "family": "silicate glasses and oxynitrides", "design": {"base": "Si", "second": "Al", "second_percent": 30, "third": null, "third_percent": 0, "fourth": null, "fourth_percent": 0, "nitrogen": 63}, "nominal_atomic_percent": {"Al": 12.46, "N": 36.82, "O": 21.63, "Si": 29.08}, "method": "One cell of this glass, which learned potentials quenched from the melt and DFT then relaxed. One cell's values scatter about the glass's. Springs kept the hot anions from pairing. So fast a quench leaves more disorder than a real glass has, and the composition may really crystallise or unmix. VASP then calculated the cells in r²SCAN+rVV10 at one k-point, without spin. A cell counts as relaxed if no force is over 0.15 eV/Å. A learned potential proposes how the ions follow a strain or a field, and directions in which it slides are pinned. That can leave one cell's modulus a fifth too high. The moduli are Voigt's averages, an upper bound. Neighbours are counted within 1.32 times the cation's usual distance to its three nearest anions, and their means are over the cations. The mean bond length averages each kind of bond's median. The formation energy is from the elements' crystals and molecules, whose runs had their own cutoff and k-meshes, with no correction. The electrons' responses are plain r²SCAN's. The spectrum is of independent electrons on a finer mesh, with the empty bands raised by HSE06's shift. Tauc's line is fitted where α is 30,000 to 200,000 per cm, and no gap is given where it ends well below the cells' lowest transitions. The index is at 633 nm, from ε∞ in a finite field, with that spectrum's dispersion.", "check_against_measurements": {"summary": "Against measurements on dense films and bulk glasses of oxides and oxynitrides, this method's mean error, and its root-mean-square error in a change, were: density 1% low and 5% (45 cases); Young's modulus 18% low and 21% (29 cases); index 1% high and 3% (34 cases); dielectric constant κ 3% low and 37% (76 cases); Tauc gap 13% low and 23% (31 cases, and 1 with no value). Over amorphous materials of all sorts, they were 1% high and 2% for 50 bond lengths, and 1% high and 13% for 53 coordination numbers. No formation energy or thermal conductivity was compared.", "properties": {"density": {"bar": "met", "least_change_taken_as_resolved": "12%"}, "Young's modulus": {"bar": "missed, with an error in a change of 21% (23% among films), against a bar of 11% and 64% for predicting no change", "least_change_taken_as_resolved": "26%"}, "refractive index": {"bar": "missed, with an error in a change of 4.1% among films, against a bar of 3.5% and 19% for predicting no change", "least_change_taken_as_resolved": "7%"}, "dielectric constant κ": {"bar": "missed, with an error in a change of 37% (45% among films), against a bar of 15% and 90% for predicting no change", "least_change_taken_as_resolved": "45%"}, "Tauc gap": {"bar": "missed, with an error in a change of 23%, against a bar of 9% and 39% for predicting no change", "least_change_taken_as_resolved": "26%"}, "mean bond length": {"bar": "missed, with an error in a change of 2.7% among films, against a bar of 2% and 22% for predicting no change", "least_change_taken_as_resolved": "4%"}, "mean coordination number": {"bar": "missed, with an error in a change of 13% (15% among films), against a bar of 10% and 69% for predicting no change", "least_change_taken_as_resolved": "17%"}}}, "atoms_in_the_cell": {"Al": 12, "N": 36, "O": 20, "Si": 28}, "density_g_per_cm3": 3.102, "youngs_modulus_gpa": 211.588, "mean_coordination": 4.075, "mean_bond_length_angstrom": 1.761, "formation_energy_ev_per_atom": -1.759, "static_dielectric_constant": 8.754, "refractive_index": 1.918, "tauc_gap_ev": 5.076, "bulk_modulus_gpa": 136.034, "shear_modulus_gpa": 85.265, "electronic_dielectric_constant": 3.591, "hse06_gap_between_levels_at_gamma_ev": 4.003, "failures": [], "structure_from_the_learned_potential": {"cubic_cell_side_angstrom": 10.113, "positions_angstrom": {"Al": [[8.86, 8.402, 0.749], [5.749, 5.238, 9.417], [1.915, 5.731, 5.66], [4.044, 7.562, 0.029], [9.052, 5.981, 7.1], [0.102, 1.207, 7.64], [1.387, 1.919, 0.009], [8.198, 8.708, 6.616], [4.831, 3.577, 7.31], [0.345, 10.045, 2.052], [2.067, 1.694, 3.899], [6.018, 6.272, 2.391]], "N": [[5.564, 8.487, 9.659], [7.954, 2.027, 5.798], [0.276, 9.212, 0.436], [2.968, 6.136, 9.189], [5.551, 3.811, 5.555], [4.494, 3.766, 9.592], [0.993, 3.061, 3.176], [5.221, 5.455, 7.593], [7.061, 0.033, 3.948], [2.68, 4.604, 6.86], [6.633, 7.982, 2.338], [7.651, 9.806, 0.558], [8.309, 2.602, 3.127], [4.954, 10.043, 2.052], [8.618, 1.726, 8.68], [1.143, 8.45, 4.599], [3.324, 3.026, 3.905], [9.946, 1.605, 1.153], [1.407, 0.731, 8.742], [4.115, 8.779, 4.38], [7.284, 2.411, 0.605], [6.566, 2.798, 7.716], [7.691, 5.101, 6.127], [6.889, 9.859, 7.388], [4.215, 9.462, 7.119], [2.987, 9.038, 0.203], [9.597, 9.952, 6.589], [1.794, 3.542, 9.323], [2.515, 4.927, 1.628], [8.453, 7.872, 4.801], [3.119, 1.674, 0.645], [4.782, 1.172, 4.994], [3.541, 2.17, 7.547], [2.193, 0.108, 2.711], [7.561, 4.741, 9.368], [2.06, 0.726, 5.512]], "O": [[1.334, 8.038, 8.395], [0.249, 5.617, 8.249], [5.801, 7.394, 6.032], [0.186, 6.463, 2.998], [5.756, 5.857, 4.051], [0.214, 6.192, 5.687], [3.218, 6.988, 6.387], [0.902, 6.603, 0.552], [2.572, 7.547, 2.47], [5.692, 2.791, 2.945], [5.11, 6.188, 0.771], [7.099, 4.799, 1.897], [2.283, 5.474, 4.028], [8.398, 7.422, 7.695], [9.836, 0.661, 4.09], [8.406, 6.757, 0.681], [9.509, 4.271, 1.271], [0.667, 2.739, 6.941], [9.135, 8.89, 2.533], [5.221, 0.947, 9.174]], "Si": [[5.268, 10.074, 3.811], [8.258, 1.299, 4.27], [1.193, 6.586, 9.083], [8.314, 5.208, 0.706], [9.759, 2.957, 2.243], [1.509, 9.319, 9.439], [6.1, 5.744, 5.663], [7.489, 1.28, 7.311], [3.584, 5.838, 7.587], [0.613, 9.929, 5.366], [6.169, 9.145, 1.076], [4.869, 2.783, 4.357], [2.008, 3.236, 7.649], [5.492, 9.63, 8.371], [7.502, 3.076, 9.154], [2.949, 4.5, 0.009], [8.446, 1.12, 0.278], [7.17, 3.512, 6.147], [3.378, 0.148, 1.34], [1.538, 6.355, 2.033], [2.342, 4.105, 3.134], [4.386, 8.192, 5.963], [7.772, 8.643, 3.445], [9.992, 7.253, 4.417], [3.579, 0.806, 6.324], [7.018, 3.102, 2.141], [4.054, 2.059, 9.385], [2.547, 8.734, 3.608]]}}, "structure_relaxed_by_dft": {"cubic_cell_side_angstrom": 10.117, "positions_angstrom": {"Al": [[8.873, 8.404, 0.761], [5.751, 5.248, 9.415], [1.917, 5.737, 5.663], [4.04, 7.561, 0.03], [9.064, 5.988, 7.09], [0.096, 1.202, 7.654], [1.39, 1.923, 0.012], [8.208, 8.713, 6.631], [4.829, 3.583, 7.305], [0.334, 10.057, 2.079], [2.078, 1.688, 3.889], [6.007, 6.271, 2.401]], "N": [[5.562, 8.48, 9.658], [7.959, 2.031, 5.795], [0.287, 9.214, 0.462], [2.967, 6.136, 9.191], [5.556, 3.809, 5.552], [4.495, 3.769, 9.588], [1.005, 3.059, 3.175], [5.222, 5.461, 7.583], [7.069, 0.045, 3.934], [2.678, 4.606, 6.866], [6.633, 7.981, 2.344], [7.657, 9.804, 0.558], [8.32, 2.611, 3.126], [4.958, 10.039, 2.048], [8.617, 1.725, 8.691], [1.137, 8.463, 4.597], [3.332, 3.024, 3.897], [9.953, 1.61, 1.154], [1.403, 0.728, 8.753], [4.109, 8.784, 4.379], [7.287, 2.412, 0.612], [6.569, 2.801, 7.718], [7.698, 5.104, 6.137], [6.891, 9.864, 7.389], [4.218, 9.468, 7.118], [2.994, 9.047, 0.197], [9.595, 9.972, 6.585], [1.796, 3.54, 9.329], [2.516, 4.928, 1.63], [8.452, 7.875, 4.81], [3.123, 1.675, 0.642], [4.783, 1.169, 4.993], [3.544, 2.173, 7.547], [2.2, 0.109, 2.711], [7.557, 4.741, 9.376], [2.062, 0.734, 5.508]], "O": [[1.33, 8.045, 8.404], [0.252, 5.61, 8.24], [5.804, 7.407, 6.047], [0.184, 6.462, 3.001], [5.746, 5.868, 4.066], [0.217, 6.2, 5.686], [3.222, 6.989, 6.38], [0.898, 6.588, 0.543], [2.563, 7.548, 2.467], [5.704, 2.781, 2.95], [5.105, 6.188, 0.775], [7.099, 4.805, 1.904], [2.29, 5.473, 4.034], [8.415, 7.425, 7.709], [9.845, 0.661, 4.077], [8.415, 6.764, 0.685], [9.511, 4.284, 1.281], [0.654, 2.733, 6.956], [9.131, 8.889, 2.54], [5.228, 0.951, 9.17]], "Si": [[5.273, 10.077, 3.806], [8.263, 1.307, 4.267], [1.191, 6.583, 9.079], [8.313, 5.214, 0.708], [9.768, 2.965, 2.245], [1.507, 9.32, 9.457], [6.11, 5.755, 5.679], [7.494, 1.282, 7.312], [3.585, 5.841, 7.586], [0.612, 9.942, 5.368], [6.176, 9.138, 1.07], [4.873, 2.778, 4.358], [2.001, 3.239, 7.652], [5.496, 9.629, 8.373], [7.497, 3.075, 9.163], [2.956, 4.498, 0.01], [8.446, 1.117, 0.284], [7.176, 3.513, 6.144], [3.386, 0.148, 1.335], [1.53, 6.353, 2.027], [2.35, 4.108, 3.139], [4.386, 8.2, 5.961], [7.767, 8.643, 3.454], [9.991, 7.259, 4.416], [3.582, 0.805, 6.32], [7.025, 3.108, 2.145], [4.059, 2.061, 9.383], [2.543, 8.732, 3.606]]}}, "run_times": ["melt and quench on the learned potential PET-MAD-S 1.6 (with VASP's single points, to correct its pressure), 6 runs (96 to 101 atoms): 5,559 to 7,226 s each on 4 vCPUs (AMD EPYC).", "r²SCAN+rVV10 relaxation in VASP, 6 runs (96 to 101 atoms): 154 to 391 s each on 16 vCPUs (AMD EPYC, Intel Xeon).", "r²SCAN response to a field in VASP, 4 runs (96 to 101 atoms): 710 to 802 s each on 16 vCPUs (AMD EPYC).", "r²SCAN+rVV10 force constants in VASP, 4 runs (96 to 101 atoms): 309 to 562 s each on 16 vCPUs (AMD EPYC, Intel Xeon).", "r²SCAN+rVV10 elastic constants in VASP, 6 runs (96 to 101 atoms): 571 to 752 s each on 16 vCPUs (AMD EPYC).", "HSE06 levels in VASP, 4 runs (96 to 101 atoms): 97 to 190 s each on 16 vCPUs (AMD EPYC).", "r²SCAN optical spectrum in VASP, 4 runs (96 to 101 atoms): 272 to 697 s each on 16 vCPUs (AMD EPYC, Intel Xeon)."]}